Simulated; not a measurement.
{"formula": "Sr2NiAuAs2", "space_group": "P-6m2", "property": "Mössbauer parameters", "of": {"nucleus": "197Au"}, "method": {"name": "r²SCAN", "program": "dft", "known_error": "Those of linear gold(I) were 11 to 38% too small, and those of square-planar gold(III) up to 1.9 mm/s off, most of all where the measured one is near zero."}, "notes": ["Spin–orbit coupling is left out, which can move the gradients at and beside Au. In our tests it moved some heavy elements' by next to nothing, and Bi's in Bi₂Se₃ by over half.", "The line was fitted to shifts from −1.47 to +2.45 mm/s, so one outside that range may be further off."], "structure": {"cell": {"a": 4.282, "c": 8.834}, "sites": [["Sr", "2g", 0, 0, 0.2377], ["Ni", "1c", "1/3", "2/3", 0], ["Au", "1f", "2/3", "1/3", 0.5], ["As", "1d", "1/3", "2/3", 0.5], ["As", "1e", "2/3", "1/3", 0]], "relaxed_in": "r²SCAN", "starting_structure": "a calculated one from the Open Quantum Materials Database"}, "values": {"sites": {"Au": {"isomer_shift_mm_per_s": null, "quadrupole_splitting_mm_per_s": 4.77, "Vzz_1e21_V_per_m2": 45.0, "asymmetry": 0, "Vzz_axis": "along c"}}}, "ground_state": {"method": "r²SCAN", "program": "dft", "energy_above_hull_meV_per_atom": 49, "magnetic_order": "none"}, "notes_on_the_results": {"notes": ["The parameters are for atoms at rest. Velocities are for the γ ray of 77.3 keV. The splitting has the sign of eQVzz, for the ground level's tabulated quadrupole moment Q of +547 mb (Stone, IAEA, INDC(NDS)-0833, 2021).", "At Au the isomer shift comes out as +3.78 mm/s.", "By Löwdin's projections in the DFT code, Au's d orbitals hold 9.61 electrons, and dxy + dx²−y² − (dxz + dyz)/2 − dz² is −0.07, with z along the axis of Vzz. These counts move charge from anions to cations, so they compare only between sites with like neighbours, and to about 0.03 electron. A positive imbalance makes Vzz more positive, but uneven p orbitals, which aren't counted, often outweigh it.", "The isomer shift is against a source in Pt, from the density at the nucleus by a straight line that is fitted to the measured shifts of 12 sites. It misses those by nearly a fifth of their range, so the shift isn't given as a value."]}, "run_times": {"this_property": ["r²SCAN single point with electric field gradients (6 atoms, 3,610 k-points): 69 s on 4 vCPUs (Intel Xeon).", "r²SCAN single point with electric field gradients on a coarser k-mesh as a check (6 atoms, 1,800 k-points): 56 s on 4 vCPUs (Intel Xeon).", "r²SCAN single point (6 atoms, 864 k-points): 27 s on 4 vCPUs (AMD EPYC).", "Together these used 10 vCPU-minutes."]}}